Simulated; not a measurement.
{"series": "Ions by the loss of NH3 from Al(NH3)X2, in the gas", "what_changes": "the ligand X", "about": "These values are gathered from the members' own records, and the series may have further members that aren't given here. A pair of members is compared in the methods that have both. The methods disagree on it if two put it in opposite orders, each by more than any stated margin, and it's otherwise too close to tell if one is within that margin. Signs are counted likewise. A percentage is null where the mean size is within the margin. Agreement between methods doesn't show that they're right.", "quantities": [{"quantity": "the threshold at 0 K of dissociative ionisation, in eV", "methods_and_checks": ["A threshold is the least energy that an electron has to bring for the parts at rest, with no barrier or resonance calculated, and a negative one means that the step gives out energy. Single points in PySCF, in a triple-zeta basis with diffuse functions (quadruple zeta for CCSD(T)), on ωB97X-D3(BJ) structures, with a shared spin–orbit shift and, unless the value is vertical, zero-point energy. A member may never have been made. Each ion has the lowest form that any start reached. Other isomers weren't searched for, and may lie lower. The check that follows covers only the members that are marked as within it. On 16 measured thresholds of dissociative ionisation (of halomethanes, three hydrides and three carbonyls), ωB97M-V is off by a mean of 0.25 eV (2.1%), which passes the limit of 3% that was set beforehand, as do its trends."], "members": [{"member": "e⁻ + AlH2(NH3) → AlH2⁺ + NH3 + 2 e⁻ (X = H)", "ωB97M-V": 7.89, "PBE0-D3(BJ)": 8.23, "r²SCAN-D4": 8.32, "B2GP-PLYP-D3(BJ)": 8.01, "CCSD(T)": 8.08}, {"member": "e⁻ + AlMe2(NH3) → AlMe2⁺ + NH3 + 2 e⁻ (X = Me)", "ωB97M-V": 6.79, "PBE0-D3(BJ)": 7.06, "r²SCAN-D4": 7.14, "B2GP-PLYP-D3(BJ)": 6.92, "CCSD(T)": 7.04}, {"member": "e⁻ + AlCl2(NH3) → AlCl2⁺ + NH3 + 2 e⁻ (X = Cl)", "ωB97M-V": 8.85, "PBE0-D3(BJ)": 9.13, "r²SCAN-D4": 9.16, "B2GP-PLYP-D3(BJ)": 8.96, "CCSD(T)": 9.0}], "agreement": {"margin": 0.05, "all methods": {"on_each_member's_sign": {"agree": 3, "disagree": 0}, "on_each_pair's_order": {"agree": 3, "disagree": 0}}, "PBE0-D3(BJ) against ωB97M-V": {"on_each_member's_sign": {"agree": 3, "disagree": 0}, "on_each_pair's_order": {"agree": 3, "disagree": 0}, "mean_difference": 0.297, "mean_absolute_difference_as_percent_of_the_mean_size": 3.8, "mean_absolute_difference_in_changes_between_members_as_percent_of_their_mean_size": 3.4}, "r²SCAN-D4 against ωB97M-V": {"on_each_member's_sign": {"agree": 3, "disagree": 0}, "on_each_pair's_order": {"agree": 3, "disagree": 0}, "mean_difference": 0.363, "mean_absolute_difference_as_percent_of_the_mean_size": 4.6, "mean_absolute_difference_in_changes_between_members_as_percent_of_their_mean_size": 5.8}, "B2GP-PLYP-D3(BJ) against ωB97M-V": {"on_each_member's_sign": {"agree": 3, "disagree": 0}, "on_each_pair's_order": {"agree": 3, "disagree": 0}, "mean_difference": 0.12, "mean_absolute_difference_as_percent_of_the_mean_size": 1.5, "mean_absolute_difference_in_changes_between_members_as_percent_of_their_mean_size": 1.0}, "CCSD(T) against ωB97M-V": {"on_each_member's_sign": {"agree": 3, "disagree": 0}, "on_each_pair's_order": {"agree": 3, "disagree": 0}, "mean_difference": 0.197, "mean_absolute_difference_as_percent_of_the_mean_size": 2.5, "mean_absolute_difference_in_changes_between_members_as_percent_of_their_mean_size": 4.9}}}, {"quantity": "the threshold at 0 K of dissociative attachment, with the electron on what remains, in eV", "methods_and_checks": ["A threshold is the least energy that an electron has to bring for the parts at rest, with no barrier or resonance calculated, and a negative one means that the step gives out energy. Single points in PySCF, in a triple-zeta basis with diffuse functions (quadruple zeta for CCSD(T)), on ωB97X-D3(BJ) structures, with a shared spin–orbit shift and, unless the value is vertical, zero-point energy. A member may never have been made. Each ion has the lowest form that any start reached. Other isomers weren't searched for, and may lie lower. Thresholds of attachment aren't checked against measurements."], "members": [{"member": "e⁻ + AlH2(NH3) → AlH2⁻ + NH3 (X = H)", "ωB97M-V": -0.19, "PBE0-D3(BJ)": 0.02, "r²SCAN-D4": 0.1, "B2GP-PLYP-D3(BJ)": 0.02, "CCSD(T)": -0.13}, {"member": "e⁻ + AlMe2(NH3) → AlMe2⁻ + NH3 (X = Me)", "ωB97M-V": -0.13, "PBE0-D3(BJ)": 0.09, "r²SCAN-D4": 0.16, "B2GP-PLYP-D3(BJ)": 0.01, "CCSD(T)": -0.11}, {"member": "e⁻ + AlCl2(NH3) → AlCl2⁻ + NH3 (X = Cl)", "ωB97M-V": -1.31, "PBE0-D3(BJ)": -1.03, "r²SCAN-D4": -0.89, "B2GP-PLYP-D3(BJ)": -1.1, "CCSD(T)": -1.17}], "agreement": {"margin": 0.05, "all methods": {"on_each_member's_sign": {"agree": 1, "disagree": 2}, "on_each_pair's_order": {"agree": 2, "disagree": 0, "too_close_to_tell": 1}}, "PBE0-D3(BJ) against ωB97M-V": {"on_each_member's_sign": {"agree": 1, "disagree": 1, "too_close_to_tell": 1}, "on_each_pair's_order": {"agree": 3, "disagree": 0}, "mean_difference": 0.237, "mean_absolute_difference_as_percent_of_the_mean_size": 43.6, "mean_absolute_difference_in_changes_between_members_as_percent_of_their_mean_size": 5.9}, "r²SCAN-D4 against ωB97M-V": {"on_each_member's_sign": {"agree": 1, "disagree": 2}, "on_each_pair's_order": {"agree": 3, "disagree": 0}, "mean_difference": 0.333, "mean_absolute_difference_as_percent_of_the_mean_size": 61.3, "mean_absolute_difference_in_changes_between_members_as_percent_of_their_mean_size": 11.0}, "B2GP-PLYP-D3(BJ) against ωB97M-V": {"on_each_member's_sign": {"agree": 1, "disagree": 0, "too_close_to_tell": 2}, "on_each_pair's_order": {"agree": 2, "disagree": 0, "too_close_to_tell": 1}, "mean_difference": 0.187, "mean_absolute_difference_as_percent_of_the_mean_size": 34.4, "mean_absolute_difference_in_changes_between_members_as_percent_of_their_mean_size": 5.9}, "CCSD(T) against ωB97M-V": {"on_each_member's_sign": {"agree": 3, "disagree": 0}, "on_each_pair's_order": {"agree": 2, "disagree": 0, "too_close_to_tell": 1}, "mean_difference": 0.0733, "mean_absolute_difference_as_percent_of_the_mean_size": 13.5, "mean_absolute_difference_in_changes_between_members_as_percent_of_their_mean_size": 10.2}}}]}